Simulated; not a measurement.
{"property": "capture of carriers at a defect's level", "host": "zinc-blende GaP", "formula": "GaP", "space_group": "F-43m", "defect": "Re on a site of Ga", "symbol": "Re_Ga", "level": "(0/-1)", "series": ["Capture at the levels of Re_Ga in zinc-blende GaP", "Capture at the (0/-1) level of Re_Ga in zinc-blende GaP, alone and with a neighbouring defect", "Capture at the (0/-1) level of defects on a site of Ga in zinc-blende GaP", "Capture at the (0/-1) level of Re on a cation's site, in several hosts"], "method": "Every value is calculated by DFT, and not measured, in our plane-wave PAW DFT code. Each is under its method's name: the screened hybrid HSE06; DD-r²SCAN, which is r²SCAN with a share of 1/ε∞ = 0.107 of unscreened exact exchange; the middle-range hybrid HISS; or plain r²SCAN, whose gap is too narrow. The cell has 216 sites, on r²SCAN's lattice, with one mean-value k-point and smooth cutoffs centred on 330 eV (HSE06 and HISS) and 420 eV (DD-r²SCAN and r²SCAN). Each charge's start came from a search of many sites, shapes and spins in r²SCAN and HSE06. HSE06 relaxed those starts. To find two states that a downhill path joins, one charge's structure is then given the other charge and relaxed. Each method relaxed both states at those spins, and followed each along the line through the minima, with closed shells kept unpolarised. Lower electronic states were searched for at both minima's structures, and not at the other points. The points take a looser SCF tolerance than the default, which moved a test's energy by under 0.2 meV. Where the carrier leaves its orbital on the defect, the difference of the two curves is extended as a straight line. Levels have Kumagai and Oba's correction (Phys. Rev. B 89, 195205), and count from that method's own band edges. The ions beyond the cell are added, as a second vibration that a point charge displaces, to the relaxation energies, Huang–Rhys factors, light, barriers and cross-sections. Cross-sections follow Alkauskas, Yan and Van de Walle (Phys. Rev. B 90, 075202), on each method's anharmonic curves. All take HSE06's electron–phonon coupling with the bands within 26 meV of the edge, uncorrected for the cell's charge, and a point charge's Sommerfeld factor at HSE06's harmonic mean mass. That analysis is by our own code. There is no spin–orbit coupling, dispersion term, vibrational entropy or narrowing of the gap by vibrations.", "lab_check": {"result": "This kind missed most of the marks that were set before it was compared with measurements. Only its levels passed. The figures are HSE06's, mostly for Si, Ge and GaN, and no gate oxide or silicon nitride was checked.", "levels": "Passed in HSE06 and DD-r²SCAN, and missed in the other two. 55 of 57 were found, and missed by 0.13 eV on average (10% of the gap), and by up to 0.67. DD-r²SCAN's missed by 0.13, HISS's by 0.18 and r²SCAN's by 0.28. Differences within a host missed by 0.14 eV, which is 90% of their mean size, though those over 0.2 eV had the right sign in 93% of pairs. The only three in oxides (Ga₂O₃ and ZnO) were all about 0.4 eV too shallow (34 to 71% of their depth). HSE06's gaps of GaN and AlN are 8% too narrow, and the other hybrids' 5 to 16% too wide. Oxides' gaps may be further off.", "relaxation_energies": "Missed. 20 were too large by 0.17 eV on average (53% of the measured mean), as an offset and not a factor, and the other hybrids' were larger still. In GaN about 0.07 eV of that comes from how the measured ones are defined. Changes within a host were good to 28%, and those over 0.1 eV had the right sign in 96% of pairs. Ten phonon energies were 37% too low, largely as they leave out the ions beyond the cell.", "light": "Missed. All 16 energies were too low, by 0.45 eV on average (17%; DD-r²SCAN's missed by 12% and HISS's by 11%) and by up to 1.3 in ZnO, though changes over 0.2 eV within a host all had the right sign. Ten widths in GaN were within 11% on average, but their order was unreliable.", "cross_sections": "Missed badly. 30 of 44 got a value. The 16 that release under three times their relaxation energy were off by a median factor of 10, and by up to 10⁵. The other 14 were off by a median factor of about 6,000, and by up to 10¹⁰ or more, nearly all too low, as were all 7 at attractive centres.", "barriers": "Missed. The cross-sections' own had a value for only 11, which missed by 0.02 eV on average, or as much as their size. Of the 16 classical barriers on the curves, 8 were under 0.1 eV, and the rest were 0.12 to 2.3 eV. So a high barrier or a small cross-section here doesn't show that the real capture is slow."}, "known_error": "A random sample, of 69 levels of 25 defects, was repeated in HSE06 in a cell about twice as large, at one k-point. In gaps over 2 eV the levels moved by 0.3% of the gap on average, the relaxation energies by 1.5% of their mean and the barriers by 5% of theirs. In narrower gaps those were 1.3%, 7% and 27%, the last mostly in a few cases. Cross-sections typically moved under twofold, but at worst by over 10⁵ (in Ge). By the later, fuller set of those repeats, about one in nine distances between the minima, and one in seven Huang–Rhys factors, moved by 10% or more. Searching 26 crossings in all coordinates changed their barriers by about 20% of their mean, and lowered 5 by over 0.1 eV. In a small cell, VASP's HSE06 repeated 172 sums of the two relaxation energies to 0.3% of their mean in the wider gaps, and to 0.5% in the narrower. In one more it ended in another electronic state, and was 55% higher. A barrier that rests on an extended curve is rough. Searching 47 defects again, with three times the random moves, found a state that was over 0.1 eV lower at 5 of their 154 stable charges (3%), all in oxides.", "definitions": "Q is the mass-weighted distance along the straight line from the higher charge's minimum (x = 0) to the lower's (x = 1). A charge's relaxation energy is its energy at the other's structure above its own minimum. Its phonon energy is from the cell's curvature along Q about that minimum, and its Huang–Rhys factor counts the phonons in its relaxation. A barrier on the curves is the least classical energy at which the two states meet, with the carrier at its band's edge. Tunnelling or a crossing off the line can make a real activation energy far lower, and a repulsive centre's field adds to it. Marcus's is (released − λ)²/4λ, for the mean relaxation energy λ, where the two are within twofold. A capture is inverted if it releases more than the final charge's relaxation energy. Light's energies are vertical ones, between the level and that band's edge. They're given where they lie in the gap and both charges keep the carrier on the defect, and don't show that it glows. A width is at half height, for a Gaussian. It takes one vibration along the line for all those in the cell, and so is narrower than they would give wherever soft and stiff ones both take part. A cross-section is for direct capture by many phonons alone, into one final structure, and is the coefficient over √(3kT/m), with the density-of-states mass. It leaves out capture through excited or hydrogen-like states, other vibrations, Auger capture and light, so a real one can be far larger. The carrier is taken to be in its band, though many oxides trap holes by themselves. A host's atom between the sites, with an empty site beside it, has sometimes just swung aside by about 1 Å, with its bonds whole. A small v is a vacancy.", "notes_with_values_in_HSE06_unless_they_name_another_method": ["Some of these results are doubtful; see the notes after them."], "band_gap_eV": {"HSE06": 2.26, "DD-r²SCAN": 2.35, "HISS": 2.54, "r²SCAN": 1.85}, "level_above_valence_band_eV": {"HSE06": 1.81, "DD-r²SCAN": 1.82, "HISS": 2.04, "r²SCAN": 1.52}, "distance_between_the_minima_u½Å": {"HSE06": 2.13, "DD-r²SCAN": 2.03, "HISS": 2.07, "r²SCAN": 1.96}, "longest_move_of_an_atom_Å": {"HSE06": 0.13, "DD-r²SCAN": 0.12, "HISS": 0.12, "r²SCAN": 0.12}, "part_of_each_relaxation_energy_from_ions_beyond_the_cell_eV": 0.02, "states": [{"charge": 0, "net_spin_μB": 0, "structure_in_HSE06": "One Re lies on a 4-fold site of Ga, with 4 P at 2.29 to 2.30 Å.", "relaxation_energy_eV": {"HSE06": 0.18, "DD-r²SCAN": 0.17, "HISS": 0.18, "r²SCAN": 0.16}, "phonon_energy_meV": {"HSE06": 17, "DD-r²SCAN": 17, "HISS": 18, "r²SCAN": 17}, "Huang_Rhys_factor": {"HSE06": 9.5, "DD-r²SCAN": 9.0, "HISS": 9.4, "r²SCAN": 8.3}}, {"charge": -1, "net_spin_μB": 1, "structure_in_HSE06": "One Re lies on a 4-fold site of Ga, with 4 P at 2.29 to 2.31 Å.", "relaxation_energy_eV": {"HSE06": 0.16, "DD-r²SCAN": 0.16, "HISS": 0.17, "r²SCAN": 0.14}, "phonon_energy_meV": {"HSE06": 16, "DD-r²SCAN": 17, "HISS": 17, "r²SCAN": 16}, "Huang_Rhys_factor": {"HSE06": 9.0, "DD-r²SCAN": 8.6, "HISS": 9.2, "r²SCAN": 7.9}}], "electron_capture": {"reaction": "Re_Ga(0) + e⁻ → Re_Ga(-1)", "centre": "neutral", "energy_released_eV": {"HSE06": 0.45, "DD-r²SCAN": 0.53, "HISS": 0.51, "r²SCAN": 0.32}, "barrier_rests_on_an_extended_curve_in": "HSE06, DD-r²SCAN, HISS and r²SCAN", "barrier_on_the_curves_eV": {"r²SCAN": 0.06}, "Marcus's_barrier_eV": {"HSE06": 0.12, "DD-r²SCAN": 0.21, "HISS": 0.15, "r²SCAN": 0.05}, "emitted_light_eV": {"HSE06": 0.29, "DD-r²SCAN": 0.37, "HISS": 0.33, "r²SCAN": 0.18}, "its_width_at_0_K_eV": {"HSE06": 0.13, "DD-r²SCAN": 0.13, "HISS": 0.14, "r²SCAN": 0.13}, "absorbed_light_that_frees_the_carrier_eV": {"HSE06": 0.63, "DD-r²SCAN": 0.71, "HISS": 0.69, "r²SCAN": 0.48}, "direct_multiphonon_cross_section_at_300_K_cm²": {"HSE06": 3.1e-16, "DD-r²SCAN": 2.4e-17, "HISS": 1.2e-16, "r²SCAN": 2.8e-15}, "its_range_among_the_hybrids_in_decades": 1.1, "in_HSE06": {"coupling_eV_per_u½Å": 0.016, "coupling_taken_at": "Re_Ga(-1)", "Sommerfeld_factor_at_300_K": 1.0, "coefficient_at_300_K_cm³_per_s": 5.8e-09, "cross_section_cm²": {"150 K": 6.4e-17, "450 K": 7.7e-16}, "its_activation_energy_near_300_K_eV": 0.06}}, "hole_capture": {"reaction": "Re_Ga(-1) + h⁺ → Re_Ga(0)", "centre": "attractive", "energy_released_eV": {"HSE06": 1.81, "DD-r²SCAN": 1.82, "HISS": 2.04, "r²SCAN": 1.52}, "barrier_on_the_curves_eV": {"HSE06": "over 2.5", "DD-r²SCAN": "over 2.5", "HISS": "over 2.5", "r²SCAN": "over 2.5"}, "Marcus's_barrier_eV": {"HSE06": "over 2.5", "DD-r²SCAN": "over 2.5", "HISS": "over 2.5", "r²SCAN": "over 2.5"}, "emitted_light_eV": {"HSE06": 1.63, "DD-r²SCAN": 1.65, "HISS": 1.85, "r²SCAN": 1.37}, "its_width_at_0_K_eV": {"HSE06": 0.14, "DD-r²SCAN": 0.14, "HISS": 0.15, "r²SCAN": 0.14}, "absorbed_light_that_frees_the_carrier_eV": {"HSE06": 1.97, "DD-r²SCAN": 1.98, "HISS": 2.21, "r²SCAN": 1.67}, "doubts_on_the_cross_section": "In HSE06 the capture releases over three times its relaxation energy, where one vibration gives far too little, and other routes usually take over. An attractive centre often captures much faster through its hydrogen-like states.", "direct_multiphonon_cross_section_at_300_K_cm²": {"HSE06": "under 1e-24", "DD-r²SCAN": "under 1e-24", "HISS": "under 1e-24", "r²SCAN": "under 1e-24"}, "in_HSE06": {"coupling_eV_per_u½Å": 0.01, "coupling_taken_at": "Re_Ga(0)", "Sommerfeld_factor_at_300_K": 6.8}}, "agreement_between_methods": {"the_level_lies": {"in the gap's upper half": "HSE06, DD-r²SCAN, HISS and r²SCAN"}, "the_lower_barrier_on_the_curves_is": {"the electron's": "HSE06, DD-r²SCAN, HISS and r²SCAN"}, "the_electron's_capture_is": {"inverted": "HSE06, DD-r²SCAN, HISS and r²SCAN"}, "the_hole's_capture_is": {"inverted": "HSE06, DD-r²SCAN, HISS and r²SCAN"}, "range_of_λ_among_the_hybrids_as_percent_of_its_mean": 7}, "atoms_in_HSE06": {"orbital_that_takes_the_carrier": "By Löwdin's projections at x = 0.5 and one k-point, which can make like atoms differ, it has 39% on Re1 (mostly d) and 13% on P4 (mostly p), and 6% on the half of the atoms that is furthest from the defect.", "bonds_and_near_distances_that_change_most_Å_from_0_to_-1": ["Ga2–P3 2.384 → 2.350", "Ga1–P2 2.384 → 2.350", "Ga3–P1 2.384 → 2.350", "Ga5–P4 2.384 → 2.352", "Ga6–P4 2.384 → 2.352", "Ga4–P4 2.384 → 2.352"], "columns": "atom | place at x = 0, in Å from the defect's middle | move to x = 1, in Å | moments at x = 0 and 1, in μB | Bader charges likewise", "nearest_atoms": ["Re1 | 0.00 0.00 0.00 | -0.06 0.06 -0.06 | 0.00 0.45 | 0.54 0.45", "P1 | -1.33 -1.32 1.32 | 0.06 0.01 -0.01 | 0.00 0.04 | -0.81 -0.80", "P2 | 1.32 1.33 1.32 | -0.01 -0.06 -0.01 | 0.00 0.04 | -0.81 -0.80", "P3 | 1.32 -1.32 -1.33 | -0.01 0.01 0.06 | 0.00 0.04 | -0.81 -0.80", "P4 | -1.33 1.32 -1.32 | -0.07 0.07 -0.07 | 0.00 0.05 | -0.82 -0.91", "Ga1 | 2.72 0.00 2.72 | 0.00 0.01 -0.01 | 0.00 0.04 | 0.95 0.94", "Ga2 | 2.72 -2.72 0.00 | 0.00 0.00 -0.01 | 0.00 0.04 | 0.95 0.94", "Ga3 | 0.00 -2.72 2.72 | -0.01 0.01 -0.01 | 0.00 0.04 | 0.95 0.94", "Ga4 | 0.01 2.72 -2.72 | -0.01 0.01 -0.01 | 0.00 0.01 | 0.95 0.95", "Ga5 | -2.73 2.72 0.01 | -0.01 0.01 -0.01 | 0.00 0.01 | 0.95 0.95", "Ga6 | -2.73 -0.01 -2.72 | -0.01 0.01 -0.01 | 0.00 0.01 | 0.95 0.95"]}, "curves_in_HSE06": {"columns": "x | Q in u½Å | the cell's energy in eV above its own minimum, of Re_Ga(0) | of Re_Ga(-1). Brackets mark a point that the curve leaves out, as one charge's electrons are changing their state there or before it, and a dash one that wasn't obtained.", "points": ["-4.12 | -8.78 | 2.583 | –", "-3.00 | -6.40 | 1.394 | –", "-1.97 | -4.19 | 0.600 | –", "-0.96 | -2.04 | 0.142 | (0.373)", "0.00 | 0.00 | 0.000 | 0.137", "0.25 | 0.53 | 0.010 | 0.078", "0.50 | 1.06 | 0.038 | 0.035", "0.75 | 1.60 | 0.086 | 0.009", "1.00 | 2.13 | 0.151 | 0.000", "2.00 | 4.26 | 0.595 | 0.143", "3.04 | 6.48 | 1.352 | 0.602", "4.11 | 8.76 | 2.418 | 1.398", "5.25 | 11.17 | 3.857 | 2.560"]}, "host_crystal": {"primitive_cell_Å": ["2.7260 -2.7260 0.0000", "-2.7260 0.0000 -2.7260", "2.7260 2.7260 0.0000"], "supercell_matrix": [[-3, -6, -3], [-3, 0, 3], [-3, 0, -3]], "nearest_image_Å": 16.4, "means_over_directions_in_r²SCAN": {"optical_permittivity": 9.38, "static_permittivity": 11.4, "mean_longitudinal_optical_phonon_meV": 49}, "masses_of_one_band_and_valley_in_HSE06": {"electron": {"density_of_states": 0.38, "harmonic_mean": 0.3}, "hole": {"density_of_states": 0.66, "harmonic_mean": 0.23}}}, "notes_on_the_results": {"notes_with_values_in_HSE06_unless_they_name_another_method": ["In this host bonds that should be equal can come out slightly unequal. "]}, "run_times": ["HSE06 relaxation and search for lower electronic states in our DFT code, 3 runs (216 atoms): 39 to 45 s each on one H100.", "HSE06 in our DFT code: both charges' relaxations, the points of both curves, and the searches for lower electronic states (216 atoms): 373 s on one H100.", "HSE06 relaxation of the perfect supercell, and band edges in the primitive cell, in our DFT code (216 atoms): 15 s on one H200.", "HSE06 electron–phonon couplings with the band edges in our DFT code (216 atoms): 311 s on one H100.", "DD-r²SCAN in our DFT code: both charges' relaxations, the points of both curves, and the searches for lower electronic states (216 atoms): 547 s on one H100.", "DD-r²SCAN relaxation of the perfect supercell, and band edges in the primitive cell, in our DFT code (216 atoms): 14 s on one H200.", "HISS in our DFT code: both charges' relaxations, the points of both curves, and the searches for lower electronic states (216 atoms): 455 s on one H100.", "HISS relaxation of the perfect supercell, and band edges in the primitive cell, in our DFT code (216 atoms): 50 s on one H200.", "r²SCAN in our DFT code: both charges' relaxations, the points of both curves, and the searches for lower electronic states (216 atoms): 2,537 s on 32 vCPUs (Intel Xeon 6975P-C).", "r²SCAN relaxation of the perfect supercell, and band edges in the primitive cell, in our DFT code (216 atoms): 59 s on 32 vCPUs (Intel Xeon)."]}